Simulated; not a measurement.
{"formula": "ZrTiPdCu", "space_group": "P4mm", "property": "optical response and colour of a metal", "method": {"name": "r²SCAN", "program": "dft", "known_error": "In our tests on 21 metals, its reflectance near 633 nm missed the measured one by 4 percentage points in the median, but by 19 to 28 in copper, TiN and AuAl₂, and in an earlier test by 38 in VN."}, "notes": ["The spectrum is that of independent particles, without local fields or spin–orbit coupling. The free electrons' damping isn't calculated, but taken as 0.1 eV. The transitions between bands are smeared by 0.1 eV, and their lifetimes, which would smooth peaks and dips, are left out.", "A reflectance is a flat surface's at normal incidence, and the colour is that of its mirror reflection in daylight. They and ε are means over polarisations. The film is free-standing and has that mean ε, and the sunlight is AM1.5G. The sphere is far smaller than the wavelength, and a value for a range is a mean over photon energy. The dip is the lowest clear local minimum from 390 to 750 nm, and its place is only rough.", "r²SCAN puts the filled d bands of Cu too high, so any transitions from them begin too low, in a true metal by some tenths of an eV.", "The lowest plasmon is taken as the first energy at which ε₁ rises through zero with an ε₂ under 2, or under 5 if that zero is sharp. The strongest peak of energy loss can lie far higher. Over 8 eV ε₁ often grazes zero, so the plasmon can be many eV wide, and another zero could have counted. Its energy hasn't been tested against measurement."], "values": {"unscreened_plasma_energy_of_free_electrons_eV": 4.17, "polarisation_of_plasmon_and_onset": "none, as they are those of the mean ε", "lowest_plasmon_eV": 11.98, "interband_onset_eV": null, "reflectance_percent": {"450 nm": 54, "550 nm": 62, "633 nm": 55, "650 nm": 55}, "permittivity_at_633_nm": {"ε1": 4.4, "ε2": 25}, "dip_in_reflectance": {"wavelength_nm": 670, "reflectance_percent": 55}, "interband_ε2": {"0.5 eV": 15, "0.75 eV": 37, "1 eV": 49, "1.25 eV": 43, "1.5 eV": 29, "2 eV": 27, "3 eV": 13, "5 eV": 8.3}, "colour_CIELAB": {"L*": 82, "a*": -5, "b*": 5, "C*": 7}, "sunlight_absorbed_by_an_opaque_piece_percent": 40, "daylight_through_a_10_nm_film_percent": 17, "width_of_hyperbolic_range_eV": 0.0, "absorption_of_a_small_sphere_in_water_um2_per_um3": {"400 to 700 nm": 14, "700 to 1350 nm": 4.3}, "mean_interband_ε2_from_800_to_2500_nm": 37}, "structure": {"cell": {"a": 3.237, "c": 6.266}, "sites": [["Zr", "1a", 0, 0, 0], ["Ti", "1b", 0.5, 0.5, 0.3048], ["Pd", "1a", 0, 0, 0.5249], ["Cu", "1b", 0.5, 0.5, 0.7477]], "relaxed_in": "r²SCAN", "starting_structure": "a calculated one from the Alexandria database"}, "ground_state": {"method": "r²SCAN", "program": "dft", "energy_above_hull_meV_per_atom": 49, "magnetic_order": "none"}, "notes_on_the_results": {"notes": ["The free electrons' plasma energy is 4.17 eV (4.1 across c and 4.2 along c). The mean ε₁ first rises through zero at 0.56 eV, but with an ε₂ of 29 that is too damped to count as a plasmon. The lowest zero that is sharp, or has little loss, is the plasmon at 11.98 eV.", "Up to 8 eV, the mean ε₂ of the transitions between bands has local peaks of 49 at 1.0 eV and 17 at 4.0 eV. It is already over 1 at 0.3 eV, the lowest energy that is looked at, so no onset is given. A clear window, in which it stays under 1 just above the plasmon, is looked for only where the plasmon lies under 5 eV.", "Between 0.5 and 5 eV, a small sphere of it in water absorbs with its most prominent peak at 3.34 eV, where its cross-section for each volume is 30 μm² per μm³ and ε is −1.8 + 10i for the polarisation that absorbs most. By 5 eV that cross-section has risen further, to 65. The sphere's plasmon needs ε₁ near −3.5 and a small ε₂.", "From 2.72 eV to 3.49 eV, ε₁ is negative for one polarisation and positive for another, and that is the widest of several such stretches. But to count as hyperbolic it has to be larger in size than ε₂ in both, and no such range is 0.05 eV wide. Within that stretch it comes nearest at 3.27 eV, where ε is −2.7 + 11i across c and 3.0 + 12i along c."]}, "run_times": {"this_property": ["r²SCAN single point with independent-particle optics (4 atoms, 968 k-points, 484-point k-mesh for the optics, 68 bands, k·p interpolation between the k-points): 40 s on 4 vCPUs (AMD EPYC)."]}}